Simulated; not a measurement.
{"formula": "C12H16N2O12", "space_group": "P-1", "property": "orbital make-up of the electronic states", "method": {"name": "r²SCAN+rVV10, with Löwdin's projections of the states", "program": "our DFT code", "known_error": "In our tests on 61 crystals, our DFT code and VASP agreed within 0.05 eV on a centre and 1 point on a share nine times in ten, but another choice of orbitals often changes a share by 10 to 60% of itself, and typically moves a centre by 0.1 eV, or by 0.3 for an early metal's d and 0.7 for a metal's p."}, "notes": ["Our DFT code projects the states on free atoms' orbitals, made orthogonal by Löwdin's method, and our own script averages over energy, so counts and shares are approximate.", "A shell's centre is the mean energy of the middle 80% of its filled states, over all its element's atoms, and its marks are the means around their 10% and 90% points. Its count includes its share of the bonds, so a formally empty shell has one too.", "Energies are from the valence-band top, and states are counted down to −12 eV. A shell may have gaps between its marks, so its centre is a mean and needn't be a level. Weight in a distant band can pull a mark far out, and the centre too.", "The shares of the highest filled and the lowest empty state are means over any states that are degenerate with them. Those within 0.3 eV can differ, since a flatter band nearby can outweigh that state.", "The rest of the states lies in shells that aren't named, such as most elements' outer s, or in no orbital, as between the atoms.", "The remaining notes are on the crystal's structure and ground state.", "In a crystal of molecules, the gap in r²SCAN+rVV10 was typically 35 to 45% narrower than by G₀W₀ in our tests."], "caution": "Some of these results are doubtful; see the notes after them.", "structure": {"cell": {"a": 4.828, "b": 5.324, "c": 14.305, "alpha": 82.53, "beta": 81.22, "gamma": 87.04}, "sites": [["C", "2i", 0.0686, 0.1248, 0.2145], ["C", "2i", 0.0579, 0.2974, 0.3652], ["C", "2i", 0.2369, 0.3993, 0.4288], ["C", "2i", 0.2581, 0.2113, 0.2785], ["C", "2i", 0.3807, 0.7801, 0.0373], ["C", "2i", 0.4149, 0.121, 0.921], ["H", "2i", 0.0483, 0.8696, 0.5958], ["H", "2i", 0.0653, 0.3599, 0.6884], ["H", "2i", 0.0857, 0.8023, 0.9036], ["H", "2i", 0.2833, 0.6039, 0.0686], ["H", "2i", 0.3819, 0.0448, 0.3042], ["H", "2i", 0.3452, 0.2155, 0.8567], ["H", "2i", 0.4187, 0.5767, 0.7339], ["H", "2i", 0.5103, 0.2849, 0.5119], ["O", "2i", 0.0624, 0.2663, 0.1332], ["O", "2i", 0.075, 0.0614, 0.7587], ["O", "2i", 0.1474, 0.5241, 0.6627], ["O", "2i", 0.2559, 0.6272, 0.4316], ["O", "2i", 0.3731, 0.2184, 0.4749], ["O", "2i", 0.4277, 0.4077, 0.23], ["N", "2i", 0.2977, 0.9022, 0.9583]], "relaxed_in": "r²SCAN+rVV10", "starting_structure": "a measured one from the Crystallography Open Database"}, "values": {"filled_shells": {"C 2p": {"electrons_per_atom": 2.3, "centre_eV": -5.43, "lower_mark_eV": -9.4, "upper_mark_eV": -1.3}, "H 1s": {"electrons_per_atom": 0.5, "centre_eV": -6.1, "lower_mark_eV": -10.0, "upper_mark_eV": -2.1}, "O 2p": {"electrons_per_atom": 4.7, "centre_eV": -3.6, "lower_mark_eV": -8.1, "upper_mark_eV": -0.7}, "N 2p": {"electrons_per_atom": 3.5, "centre_eV": -4.5, "lower_mark_eV": -10.2, "upper_mark_eV": -1.0}}, "shares_within_0.3_eV_of_the_valence_band_top_percent": {"O 2p": 74, "C 2p": 18, "H 1s": 3, "N 2p": 1, "the rest": 4}, "shares_within_0.3_eV_of_the_conduction_band_bottom_percent": {"N 2p": 53, "C 2p": 42, "O 2p": 1, "the rest": 4}, "shares_of_the_highest_filled_state_percent": {"O 2p": 74, "C 2p": 19, "H 1s": 3, "N 2p": 1, "the rest": 3}, "shares_of_the_lowest_empty_state_percent": {"N 2p": 51, "C 2p": 43, "O 2p": 1, "the rest": 4}}, "ground_state": {"method": "r²SCAN+rVV10", "program": "our DFT code", "energy_above_hull_meV_per_atom": 190, "magnetic_order": "none"}, "notes_on_the_results": {"notes": ["What a shell has below the lowest energy that is counted, as in the 2s bands of N, O and F, is left out, so its count can be short. That limit may run through a band here, so the marks and centres of N 2p may depend on it.", "The remaining notes are on the crystal's structure and ground state.", "Its volume ends 7% smaller than in the measured structure from which it began. The calculation leaves out thermal and zero-point expansion."]}, "run_times": {"this_property": ["Our DFT code, r²SCAN+rVV10 single point with density of states (42 atoms, 90 k-points, 528-point k-mesh for the density of states): 81 s on 16 vCPUs (AMD EPYC)."]}}